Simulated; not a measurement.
{"formula": "CdC4N2H4Cl2", "space_group": "C2/m", "property": "lattice thermal conductivity", "of": {"temperature_K": 300}, "method": {"name": "the phonons' Boltzmann equation with three-phonon, four-phonon and isotope scattering, and wave-like tunnelling between branches, on forces from r²SCAN+rVV10", "program": "The DFT code, phono3py 4.13 and FourPhonon 1.3, with our own scripts for the force constants", "known_error": "In our tests near 300 K, some in PBEsol, crystals that were too anharmonic for this method or had imaginary modes came out at 0.3 to 4 times the measured value."}, "notes": ["Wavevectors q are in the reciprocal axes of the conventional cell.", "The remaining notes are on the crystal's structure and ground state.", "The gap in r²SCAN+rVV10 is typically 20 to 30% too narrow, by our tests."], "caution": "Some of these results are doubtful; see the notes after them.", "structure": {"cell": {"a": 11.722, "b": 7.524, "c": 3.725, "beta": 94.37}, "sites": [["Cd", "2a", 0, 0, 0], ["C", "8j", 0.0912, 0.4078, 0.9104], ["N", "4g", 0, 0.3164, 0], ["H", "8j", 0.1647, 0.3332, 0.8348], ["Cl", "4i", 0.1578, 0, 0.537]], "relaxed_in": "r²SCAN+rVV10", "starting_structure": "a measured one from the Crystallography Open Database"}, "values": {"conductivity_W_per_m_K": null}, "ground_state": {"method": "r²SCAN+rVV10", "program": "dft", "energy_above_hull_meV_per_atom": 196, "magnetic_order": "none"}, "notes_on_the_results": {"notes": ["The conductivity isn't settled, since the calculation gives its phonons a mean width of 12.7% of their frequencies, which is too wide for the method, whose limit is 8%. That width may be the method's error, since the crystal has stiff bonds, with phonons up to 3195 cm⁻¹, and where such bonds swing, as in a molecular ion, this method can overstate four-phonon scattering. Without four-phonon scattering, whose calculated rates are unsure once they are so high, the mean width would be 2.1%. The fitted force constants give no imaginary phonon.", "Much of the heat would pass by tunnelling between modes, which this method overestimates in a crystal of weakly bound layers, chains or molecules. The solution itself came to 1.91 W/(m K), as a mean over directions. That and the figures below may be far off, and count as no values. In our tests, crystals that were too anharmonic mostly came out at 0.4 to 0.9 times their measured conductivities, but CuI at 4 times. The force constants were fitted to the forces in 108 randomly displaced supercells, with Born charges found by perturbation theory with r²SCAN.", "By direction, the solution came to 1.48 W/(m K) along a, 2.69 along b and 1.66 along c, and its principal values are 0.95, 2.09 and 2.69. The lowest lies 38° from the normal to b and c. The lowest isn't settled, since much of it is tunnelling between modes, which this method overestimates across weakly bound layers or chains.", "The heat capacity is 1.60 MJ/(m³ K). In displacements as large as classical thermal motion's, the cubic forces are 13% of the harmonic ones. The strongest bonds set that figure, which says little of a loosely held atom. Over all the modes, most of which carry little heat, the phonons' widths are on average 12.7% of their frequencies, and would be 2.1% without four-phonon scattering. Four-phonon collisions make 29% of the scattering of those that carry the heat.", "Half of the heat is carried by phonons below 43 cm⁻¹, and nine tenths below 138, in a spectrum that reaches 3195 and whose widest gap runs from 1630 to 3182. Half is carried by free paths of over 14 nm, in modes that hold 1.5% of the heat capacity. Half is carried by phonons that are faster than 2.6 km/s, and half by those that live longer than 4.3 ps. These medians follow whichever modes still carry the heat, so more scattering can raise them.", "By frequency, in steps of 20 cm⁻¹ from zero, the shares of the heat are 13, 31, 29, 12, 2, 2, 2, 3 and 3%, with 4% above 180. By branch, counted from the lowest at each wavevector, the first 6 carry 27, 33, 24, 1, 0 and 1%, and the other 33 together 13%.", "These are the 8 modes with the largest shares of the heat on this mesh of 546 wavevectors, each with its number of equivalent wavevectors, its frequency, speed and lifetime, and their joint share: branch 1 at q = (0, 0, 1/13), ×2, 6 cm⁻¹, 1.8 km/s, 110 ps, 3.4%; branch 3 at q = (0, 0, 1/13), ×2, 27 cm⁻¹, 3.8 km/s, 22 ps, 3.1%; branch 3 at q = (1/3, 1/7, 0), ×4, 41 cm⁻¹, 4.8 km/s, 5.7 ps, 3.0%; branch 3 at q = (0, 1/7, 1/13), ×4, 39 cm⁻¹, 5.4 km/s, 5.2 ps, 2.7%; branch 2 at q = (0, 1/7, 1/13), ×4, 27 cm⁻¹, 3.3 km/s, 10 ps, 2.0%; branch 1 at q = (1/3, 0, 0), ×2, 14 cm⁻¹, 1.6 km/s, 51 ps, 1.9%; branch 3 at q = (1/3, 0, 0), ×2, 34 cm⁻¹, 3.4 km/s, 10 ps, 1.8%; branch 3 at q = (0, 1/7, 0), ×2, 38 cm⁻¹, 5.8 km/s, 5.6 ps, 1.7%. The modes nearest Γ also stand for the longer waves that the mesh misses, so their shares, and those of the lowest frequencies, depend on the mesh. The four-phonon rates are sampled at random, so the lifetime and share of a mode that is scattered mostly that way can be far off.", "It would be 62% higher without four-phonon scattering, 1% higher with one isotope of each element, and 2% higher by relaxation times. The rise without four-phonon scattering is more than those collisions' share suggests, partly since it rests on modes with little other scattering, which are sampled coarsely. Tunnelling between modes gives 24% of it, or 0.47 W/(m K), which is left out of the shares of the heat above. Our own correction for the longest sound waves, which phono3py's mesh samples poorly, gives 10% of the conductivity. In grains of 100 nm, whose walls scatter every phonon, it is 1.65 W/(m K), or 86% as much. That includes 0.47 W/(m K) of tunnelling, which was calculated again with the walls' scattering added to the modes' widths. Of the heat in those grains, tunnelling aside, half is carried below 46 cm⁻¹ and nine tenths below 153, and the lowest three branches carry 82%. Tunnelling isn't calculated again for the mean values without four-phonon scattering and with one isotope of each element, but is held at 0.47 W/(m K).", "By the fitted force constants, the lowest optical mode at Γ is 82 cm⁻¹, moving the atoms mostly along c, with 42% of its kinetic energy on C, 33% on Cd and 20% on N; and the lowest mode of the waves that double the cell, at q = (1/2, 1/2, 0), is 24 cm⁻¹, with 59% of its kinetic energy on Cd and 31% on Cl. Under 40 cm⁻¹ the fit can be off by tens of cm⁻¹, and can hide a weak instability. A mode can be low because its atoms are heavy, so these shares needn't show which atom is held most loosely.", "At 300 K its phonons are strongly damped. Heat then also shifts their frequencies, which is left out, and can change the value by a third or more. The widths and the four-phonon share may be too high, and the conductivity too low, since the crystal has stiff bonds, with phonons up to 3195 cm⁻¹, and where such bonds swing, as in a molecular ion, this method can overstate four-phonon scattering. Hydrogen's zero-point motion is large, and its effect on the force constants is left out. In our test, r²SCAN gave LiH 1.5 times its measured conductivity, and NaH 3 times a pressed pellet's.", "A separate calculation of its harmonic spectrum, by frozen waves, found no imaginary mode at its own wavevectors."]}, "run_times": {"this_property": ["Drawing of randomly displaced supercells: 2 s on 4 vCPUs (AMD EPYC).", "r²SCAN+rVV10 single point, 80 runs: from 4 s (65 atoms, 4 k-points) to 12 s (65 atoms, 2×2×2 k-mesh) on 16 vCPUs, summing to 10 min.", "r²SCAN+rVV10 single point, 32 runs: from 7 s (39 atoms, 2×2×2 k-mesh) to 15 s (39 atoms, 8 k-points) on 4 vCPUs (AMD EPYC), summing to 7.2 min.", "r²SCAN DFPT permittivity and Born charges with their ground state (13 atoms, 54 k-points, further k-points of its own for the field's response): 9 s on 16 vCPUs (AMD EPYC).", "phono3py and FourPhonon, phonon Boltzmann transport with three-phonon scattering and randomly sampled four-phonon processes, after a fit of force constants to given forces (13 atoms, 546 three-phonon q-points): 4.1 min on 16 vCPUs (AMD EPYC).", "Together these used 4.4 vCPU-hours."]}}